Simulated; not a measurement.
{"property": "energy of a planar fault", "host": "WSi2", "host_structure": "C11b", "fault": "stacking fault on (1 1 0), with a shift of 1/4[1 -1 1]", "condition": "+3% of normal strain", "series": ["The stacking fault on (1 1 0), with a shift of 1/4[1 -1 1] in C11b WSi2, by normal strain"], "definition": "The energy is the excess over the perfect crystal, for each unit of the fault's area. The strain lies along the normal, with the plane's lattice held, and the crystal free to shear. Every functional's energy is at r²SCAN's constant normal stress, and counts the work done against that, which is most of the strain's effect, so their agreement on it says little.", "method": "r²SCAN, with plane waves and PAW, in a periodic cell of 33 atoms with no vacuum, and one fault in its 26 Å. Its structure was searched for in the unstrained neutral crystal. The learned potential PET-MAD relaxed 4 shaken starts, and 4 in cells doubled in the plane. r²SCAN relaxed the ideal structure, the potential's lowest and a shake of the best, with the atoms and the cell's third vector free. No atom was added or removed. The best was then shaken and relaxed again with the normal strain, so a quite different form that this favours would be missed. The plane waves faded out smoothly about a cutoff of 330 eV, with Gaussian smearing of 0.2 eV, and energies are taken to zero width. It was relaxed on 9×9×2 (generalised) k-points, and its energy is on 18×18×4 (generalised). The DFT code's search for lower electronic states ran on each final structure, on the coarser mesh, and included magnetic ones. PBEsol, RPBE and LDA repeated it as single points on r²SCAN's structures, at 330, 330 and 330 eV. The structures were scaled by 0.999 for PBEsol, 1.011 for RPBE and 0.993 for LDA, which brings the pure host to that functional's own volume. There is no spin–orbit coupling, and no vibration or temperature. Neighbours are listed out to 3.15 Å, or to 1.22 times the nearest one's distance if that is more.", "known_errors": "This method missed its check against measurements. On 15 faults in eight ordered metals the median error was 41% (57 mJ/m²), 13 were too high, seven of them twofold or more, and only 52 of 75 pairs were in the right order. Cells half as long again moved 14 faults' energies by 1.2 mJ/m² (0.5%) on average, and at most by 9 (2.5%). A search with about three times the starts changed none of 19 boundaries drawn at random. A metal's expansion is an estimate, corrected by the finer mesh's stress and a guessed stiffness, and can differ by 0.05 Å from its relaxed structure's. The effect of strain or of carriers hasn't been checked against measurements.", "fault_energy_mJ_per_m2": {"r2SCAN": 572, "PBEsol": 518, "RPBE": 511, "LDA": 524}, "agreement": "The methods agree on the sign. They span 61, or 11% of their mean size.", "at_the_fault_r2SCAN": {"energy_for_each_cell_of_the_plane_meV": 632.6, "area_of_that_cell_ang2": 17.72, "on_the_coarser_mesh_mJ_per_m2": 570, "expansion_along_the_normal_ang": -0.02, "nearest_inequivalent_atoms": [{"element": "Si", "height_ang": 1.15, "neighbours_ang": "1 Si at 2.597, 1 W at 2.597, 1 Si at 2.609, 1 W at 2.611, 1 W at 2.627, 1 Si at 2.629, 1 Si at 2.651, 1 W at 2.668, 1 W at 2.680, 1 Si at 2.684", "bader_charge_e": -0.06}, {"element": "W", "height_ang": 1.16, "neighbours_ang": "2 Si at 2.597, 2 Si at 2.611, 2 Si at 2.627, 2 Si at 2.663, 2 Si at 2.668", "bader_charge_e": 0.09}, {"element": "W", "height_ang": 3.49, "neighbours_ang": "2 Si at 2.607, 4 Si at 2.614, 2 Si at 2.668, 2 Si at 2.680", "bader_charge_e": 0.12}, {"element": "Si", "height_ang": 3.49, "neighbours_ang": "1 Si at 2.572, 1 W at 2.607, 2 W at 2.614, 1 Si at 2.626, 1 Si at 2.637, 2 W at 2.663, 1 Si at 2.684, 1 Si at 2.692", "bader_charge_e": -0.06}]}, "perfect_crystal_r2SCAN": {"space_group": "I4/mmm (139)", "unstrained_cell_to_which_the_indices_refer": {"a_ang": 3.211, "b_ang": 3.211, "c_ang": 7.804, "alpha": 90.0, "beta": 90.0, "gamma": 90.0}, "bulk_modulus_at_fixed_shape_and_sites_GPa": 237, "stress_xx_yy_zz_GPa_tension_positive": [2.3, 2.0, 13.3], "atoms": [{"element": "W", "neighbours_ang": "4 Si at 2.609, 2 Si at 2.616, 4 Si at 2.669", "bader_charge_e": 0.12}, {"element": "Si", "neighbours_ang": "1 Si at 2.571, 2 W at 2.609, 1 W at 2.616, 2 Si at 2.632, 2 W at 2.669, 2 Si at 2.691", "bader_charge_e": -0.06}]}, "structure_r2SCAN": {"space_group": "C2/m (12)", "cell_ang": [[4.514, 0.0, 0.0], [2.23, 3.925, 0.0], [-2.257, 0.0, 25.704]], "atoms_ang": ["W 3.374 1.964 1.192", "Si 1.113 0.648 1.191", "Si 5.635 3.281 1.191", "W 0.002 0.002 3.531", "Si 4.484 2.611 3.529", "Si 2.264 1.318 3.529", "W 3.374 1.964 5.874", "Si 1.110 0.647 5.867", "Si 5.638 3.282 5.867", "W 0.002 0.002 8.207", "Si 4.484 2.614 8.206", "Si 2.264 1.315 8.206", "W 3.374 1.964 10.539", "Si 1.134 0.650 10.548", "Si 1.100 3.279 10.548", "W 1.117 1.964 12.871", "Si 3.391 0.650 12.861", "Si 3.357 3.279 12.861", "W 2.259 0.002 15.202", "Si 2.227 2.614 15.203", "Si 0.007 1.315 15.203", "W 1.117 1.964 17.536", "Si -1.147 0.647 17.542", "Si 3.380 3.282 17.542", "W 2.259 0.002 19.879", "Si 2.227 2.611 19.880", "Si 0.007 1.318 19.880", "W 1.117 1.964 22.217", "Si -1.145 0.648 22.218", "Si 3.378 3.281 22.218", "W 2.259 0.002 24.557", "Si 2.228 2.611 24.557", "Si 0.006 1.318 24.557"]}, "run_times": ["r²SCAN relaxation of the perfect crystal, in the DFT code (3 atoms): 45 s on 8 vCPUs (AMD EPYC).", "a search of a boundary's structures on the learned potential PET-MAD (33 atoms): 40 s on 16 vCPUs (Intel Xeon).", "r²SCAN relaxation of a fault, with single points of it and of the perfect crystal, in the DFT code (33 atoms): 418 s on 16 vCPUs (AMD EPYC).", "r²SCAN relaxation of a fault under its strain or carriers, with single points of it and of the perfect crystal, in the DFT code (33 atoms): 479 s on 16 vCPUs (AMD EPYC).", "PBEsol search for the perfect crystal's volume, in the DFT code (3 atoms): 11 s on 8 vCPUs (AMD EPYC).", "PBEsol single points on r²SCAN's structures, in the DFT code (33 atoms): 206 s on 16 vCPUs (AMD EPYC).", "RPBE search for the perfect crystal's volume, in the DFT code (3 atoms): 21 s on 8 vCPUs (AMD EPYC).", "RPBE single points on r²SCAN's structures, in the DFT code (33 atoms): 223 s on 16 vCPUs (Intel Xeon).", "LDA search for the perfect crystal's volume, in the DFT code (3 atoms): 15 s on 8 vCPUs (AMD EPYC).", "LDA single points on r²SCAN's structures, in the DFT code (33 atoms): 182 s on 16 vCPUs (AMD EPYC)."]}